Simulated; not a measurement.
{"formula": "BaAs2O6", "space_group": "C2/c", "property": "effective masses", "method": {"name": "r²SCAN without spin–orbit coupling or phonons, as the bare bands' conductivity masses, averaged over each edge's carriers at 300 K", "program": "The DFT code and BoltzTraP2 26.3.1", "known_error": "In our tests against HSE06 with spin–orbit coupling, r²SCAN's mean masses were 8% off for the electrons of 12 semiconductors and 13% off for the holes of nine, which were mostly too light."}, "notes": ["A carrier's mass is the harmonic mean over directions.", "The distance to the next band is the least at one k-point, among the states within 0.1 eV of the edge.", "Values are capped at 50 mₑ. A heavier mass is only rough, and the interpolation's noise can make it far too light.", "The remaining notes are on the crystal's structure and ground state.", "A real form can lie above another if it is made at high pressure or temperature. DFT can also misrank two forms, as r²SCAN puts rutile above anatase, and hcp Co above bcc.", "The gap in r²SCAN is typically 20 to 30% too narrow, by our tests."], "values": {"electron_mass_mₑ": 0.53, "electron_masses_by_direction_mₑ": {"along b": 0.47, "at 3° from c": 0.48, "at 3° from the normal to the bc plane": 0.7}, "electron_density_of_states_mass_mₑ": 0.53, "effective_density_of_conduction_states_at_300_K_per_cm3": 9.6e+18, "conduction_bottom_at": "Γ", "distance_to_the_next_conduction_band_eV": 1.42, "hole_mass_mₑ": 2.8, "hole_masses_by_direction_mₑ": {"at 7° from the normal to the ab plane": 1.0, "at 7° from a": 8.7, "along b": "over 50"}, "hole_density_of_states_mass_mₑ": 5.0, "effective_density_of_valence_states_at_300_K_per_cm3": 2.8e+20, "valence_top_at": "Γ", "distance_to_the_next_valence_band_eV": 0.28}, "structure": {"cell": {"a": 7.357, "b": 17.849, "c": 4.991, "beta": 128.47}, "sites": [["Ba", "4e", 0, 0.1442, 0.25], ["As", "4e", 0, 0.5344, 0.25], ["As", "4e", 0, 0.6878, 0.25], ["O", "8f", 0.1444, 0.2678, 0.6461], ["O", "8f", 0.1776, 0.4695, 0.606], ["O", "8f", 0.1834, 0.3844, 0.0375]], "relaxed_in": "r²SCAN", "starting_structure": "a calculated one from the Materials Project"}, "ground_state": {"method": "r²SCAN", "program": "dft", "energy_above_hull_meV_per_atom": 10, "magnetic_order": "none"}, "notes_on_the_results": {"notes": ["Holes, whose edge lies at Γ: 1.04 mₑ at 7° from the normal to the ab plane, 8.70 at 7° from a and 150 along b, with a harmonic mean of 2.77. Their density-of-states mass, with all bands and valleys, is 4.99 mₑ. At the edge's own wavevector, the next band lies 0.37 eV lower. Among the states within 0.1 eV of the edge, that vertical distance falls to about 0.28 eV.", "The remaining notes are on the crystal's structure and ground state.", "The crystal lies 10 meV per atom above another structure of this formula, one built by analogy with a form of SrAs₂O₆, in space group P6_3/mcm."]}, "run_times": {"this_property": ["r²SCAN single point with band energies, 5 runs (18 atoms, 36 k-points): from 12 s (bands at 74 k-points) to 38 s (bands at 259 k-points) on 16 vCPUs, summing to 2.0 min.", "r²SCAN single point with band energies (18 atoms, 36 k-points, bands at 5 k-points): 11 s on 4 vCPUs (AMD EPYC).", "BoltzTraP2, band interpolation and Boltzmann transport (18 atoms, 5 bands, 595 irreducible k-points): 29 s on 4 vCPUs (AMD EPYC).", "Together these used 35 vCPU-minutes."]}}